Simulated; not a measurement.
{"formula": "Fr2RaU2O7", "space_group": "I4/mmm", "property": "refractive index and optical absorption", "method": {"name": "r²SCAN+U by independent particles, moved to HSE06's gap, without excitons, local fields, phonons or spin–orbit coupling", "program": "dft", "known_error": "We have no test on magnets, and in our tests on 54 other crystals with direct gaps over 1.2 eV, it missed the refractive index measured below the gap by 3% on average."}, "notes": ["In a magnet one shift for all transitions is crude, and those within an ion's own shell, which colour many such crystals, are missing. With uranium, spin–orbit coupling could lower the edge by anything from almost nothing to about 1.2 eV, and no value from this spectrum is corrected for that. If p, d or f levels of uranium form a band edge, spin–orbit coupling mixes them, which can brighten a weak or forbidden transition, though not one that parity forbids, and can shrink the spread between polarisations. r²SCAN+U misplaces the f levels of uranium, so the transitions from or to them are unreliable.", "Spin–orbit coupling, which is left out, splits a partly filled f shell, and may change the gap and this spectrum markedly.", "The onsets share the error of HSE06's gap. We have no test on such magnets, and in our tests on four magnetic dioxides of actinides HSE06 missed the measured gap by 0.3 eV on average.", "The remaining notes are on the crystal's structure and ground state.", "Nearly all the compounds of Fr and Ra from which the hull is built are copies of like elements' compounds, so a missing competing phase is likelier than usual.", "The ground state's moments on uranium are the spins alone, without the orbital moments that spin–orbit coupling brings. The real moments on uranium, and their order, may be quite different, or they may vanish.", "In our tests on UO₂, CeO₂ and CeF₃, the gap in r²SCAN+U was about 1 to 3 eV too narrow (against the measured gaps in Chen and Kaltsoyannis, J. Phys. Chem. C 126, 11426, 2022; Lukens et al., Chemical Science, 2023; and Itoh et al., Journal of Luminescence, 2009).", "With spin–orbit coupling a gap in r²SCAN+U is usually too narrow, so it needn't be nearer the real one than the gap without.", "r²SCAN+U can choose the wrong magnetic order, or give one to a crystal that really has none."], "values": {"refractive_index_at_long_wavelengths": 1.97, "electronic_permittivity": 3.87, "refractive_index_at_589_nm": 2.01, "refractive_index_at_589_nm_by_polarisation": {"across c": 1.99, "along c": 2.04}, "birefringence_at_long_wavelengths": 0.051, "birefringence_at_589_nm": 0.051, "abbe_number": 34, "onset_of_direct_absorption_at_1_per_μm_eV": 5.06, "onset_above_band_gap_eV": 1.31, "onset_of_direct_absorption_at_10_per_μm_eV": 5.28, "direct_absorption_at_589_nm_per_μm": 0, "efficiency_of_an_ideal_solar_cell_0.5_μm_thick_by_direct_absorption_percent": 0.1}, "structure": {"cell": {"a": 4.433, "c": 24.411}, "sites": [["Fr", "4e", 0, 0, 0.1923], ["Ra", "2a", 0, 0, 0], ["U", "4e", 0, 0, 0.4096], ["O", "2b", 0, 0, 0.5], ["O", "4e", 0, 0, 0.3287], ["O", "8g", 0, 0.5, 0.0831]], "relaxed_in": "r²SCAN+U (U = 1 eV on uranium)", "starting_structure": "a guess, made by putting other elements into another crystal's structure, with its cell estimated from like compounds, by learned potentials and a fit to DFT's volumes"}, "ground_state": {"method": "r²SCAN+U", "program": "dft", "energy_above_hull_meV_per_atom": 0, "magnetic_order": "antiferromagnetic"}, "notes_on_the_results": {"notes": ["Every transition is moved up by 1.32 eV, which makes the least direct gap 3.77 eV, as in HSE06. The band gap in HSE06 is 3.75 eV, and without phonons nothing is absorbed between the two.", "The transition across r²SCAN+U's least direct gap is forbidden or nearly so: its Kane energy 2|p|²/m is under 0.01 eV. The first transition at that point whose mean Kane energy is 1 eV or more lies 1.51 eV higher.", "Direct absorption that is under 1 per μm, but can still matter in a thick piece, begins at the least direct gap of 3.77 eV.", "Some polarisation reaches 1 per μm at 4.38 eV, and each has done so by 4.91 eV. But they don't all reach it at once until 5.21 eV. By axis, it is first reached at 4.90 eV across c and 4.38 eV along c.", "Up to 11 eV, the mean ε₂, smoothed by 0.1 eV, has peaks of 3.7 at 5.8 eV, 4.4 at 8.0 eV, 3.6 at 8.8 eV and 4.4 at 9.8 eV."]}, "run_times": {"this_property": ["HSE06 single point with band energies, 2 runs (24 atoms, 15 k-points, bands at 2 k-points, spin-polarised): 6.2 to 7.6 min each on 32 vCPUs.", "PBEsol+U single point, 2 runs (24 atoms, 9 k-points, spin-polarised): 37 to 45 s each on 4 vCPUs (Intel Xeon).", "PBEsol+U search for the lowest filling of the orbitals (24 atoms, 9 k-points, spin-polarised, light settings): 35 s on 4 vCPUs (Intel Xeon).", "r²SCAN+U single point with independent-particle optics, 2 runs (24 atoms, 72 k-points, spin-polarised): 65 s (1 k-point for the optics, 97 empty bands) and 41 min (150 empty bands, k·p interpolation between the k-points) on 16 vCPUs (Intel Xeon).", "Together these used 19 vCPU-hours."]}}